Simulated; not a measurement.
{"formula": "NdMoReO8", "space_group": "P2_1/c", "property": "band gap under pressure", "method": {"name": "r²SCAN, from cells of slightly less and more volume with the shape and atoms relaxed, at 0 K", "program": "our DFT code", "known_error": "In our tests of r²SCAN on nine mostly stiff crystals without moments, the gap's dE/d ln V was on average 1.0 eV from the measured one and its dE/dP 7 meV per GPa, though a soft crystal's error per GPa can be many times that; none of those tests used our PAW files with 4f in the core."}, "notes": ["With 4f held in the core, the band edges are those of the other electrons, and the real crystal may have a 4f level between them.", "The slopes leave out spin–orbit coupling, which can change them.", "The remaining notes are on the crystal's structure and ground state.", "Nd is calculated as trivalent, with its 4f electrons held in the core, so their moment and levels are left out. Its PAW file is pslibrary's, regenerated with an added f projector that was set by agreement with VASP.", "The gap in r²SCAN is usually too narrow, but the 4f levels that are left out, above all Pr's and Tb's, can really lie inside a wide gap, and make the real one narrower still.", "The ground state's values with spin–orbit coupling are our DFT code's without it, plus the changes that VASP finds in r²SCAN, since our DFT code can't add it with our PAW files that hold 4f electrons in the core."], "values": {"gap_slope_with_pressure_meV_per_GPa": 61.0, "gap_slope_with_log_volume_eV": -1.52, "least_direct_gap_slope_with_log_volume_eV": -1.56, "hydrostatic_bulk_modulus_GPa": 25.0}, "structure": {"cell": {"a": 6.214, "b": 9.854, "c": 13.16, "beta": 111.43}, "sites": [["Nd", "4e", 0.1809, 0.2383, 0.3754], ["Mo", "4e", 0.1547, 0.6647, 0.921], ["Re", "4e", 0.3726, 0.0093, 0.1533], ["O", "4e", 0.052, 0.1751, 0.5167], ["O", "4e", 0.077, 0.7219, 0.3093], ["O", "4e", 0.1656, 0.0004, 0.3725], ["O", "4e", 0.1577, 0.6033, 0.6513], ["O", "4e", 0.3034, 0.0755, 0.0238], ["O", "4e", 0.3638, 0.0745, 0.8078], ["O", "4e", 0.3933, 0.1376, 0.245], ["O", "4e", 0.4268, 0.7115, 0.0168]], "relaxed_in": "r²SCAN", "starting_structure": "a measured one from the Crystallography Open Database"}, "ground_state": {"method": "r²SCAN", "program": "our DFT code", "energy_above_hull_meV_per_atom": 0, "band_gap_eV": 3.9, "band_gap_with_spin_orbit_eV": 3.82, "magnetic_order_without_4f_moments": "none"}, "notes_on_the_results": {"notes": ["With 2% less and more volume (steps of 0.02 in ln V), and the shape and atoms relaxed, the pressure changes by +0.50 and −0.50 GPa, which is a bulk modulus of 25.0 GPa. Each 1% of volume changes a by 0.27%, b by 0.53% and c by 0.18%, and the angles too.", "The r²SCAN gap changes by +32 meV when squeezed and by −29 meV when stretched, so dE/d ln V is −1.52 eV and dE/dP is 61.0 meV per GPa.", "The least direct gap changes by +32 meV when squeezed and by −31 meV when stretched, so its dE/d ln V is −1.56 eV and its dE/dP is 62.5 meV per GPa."]}, "run_times": {"this_property": ["Our DFT code, r²SCAN relaxation in a fixed cell, 7 runs (44 atoms, 60 k-points): from 58 s (3 steps) to 3.5 min (6 steps) on 16 vCPUs (Intel Xeon), summing to 17 min.", "Our DFT code, r²SCAN single point with band energies, 3 runs (44 atoms, 16 k-points, bands at 37 k-points): 24 to 80 s each on 16 vCPUs, summing to 2.2 min.", "Together these used 5.0 vCPU-hours."]}}